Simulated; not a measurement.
{"defect": "Ti in place of Si", "place": "2.1 Å from the electrode's outer plane at interface 1", "stack": "amorphous SiO₂ between TiN(001) electrodes with 1.7 more O per nm²", "series": ["Ti in place of the oxide's cation, in a stack of amorphous SiO₂ between TiN(001) electrodes with 1.7 more O per nm², by its depth", "Impurities in place of the oxide's cation at interface 1, in a stack of amorphous SiO₂ between TiN(001) electrodes with 1.7 more O per nm², by the element", "Ti in place of the oxide's cation at the interface, for amorphous SiO₂ between electrodes, by the electrode"], "model": "The clean cell has 266 atoms and an area of 116 Å², with sides of 10.8 and 10.8 Å. It repeats the electrode and the oxide with no vacuum, so it's a shorted capacitor with two interfaces, whose outer planes of metal are 20.8 Å apart. The electrode is 5 atomic planes of rock-salt TiN(001). It has r²SCAN's lattice. The oxide has 2 O atoms beyond its formula for each interface. The learned potential PET-MAD melted the oxide and cooled it over 19 ps to its bulk's density, with springs that kept the electrode whole, the silica fully bonded and the layers from mixing. r²SCAN took the lowest of 2 such stacks, tried 14 local disturbances on it (none of the last round lowered it by over 0.06 eV), and relaxed its atoms and period. It is one model, and a real interface has many structures. A barrier comes from a straight line through the oxide's inner potentials, extended towards the metal, though in a glass they can bend. ", "method": "Plane-wave PAW DFT, with waves that fade out about a cutoff of 510 eV and end at 561, a shifted 2×2×1 k-mesh and 0.2 eV of Gaussian smearing, extrapolated to none. The meta-GGA r²SCAN relaxed all the atoms. The screened hybrid HSE06, the meta-GGA LAK and the GGA PBEsol are single points on its structures. Each functional's last run had a search for lower electronic states, and a free spin unless a note says otherwise. A hybrid gives the oxide the widest gap of these, and is the least suited to the metal. The learned potential PET-MAD relaxed 11 starts at this site. r²SCAN relaxed 2 of the resulting forms. Before r²SCAN's lowest form was chosen, another learned potential relaxed 64 distortions of the best so far, and r²SCAN relaxed 1 of the new forms that it gave. The lattice is the clean stack's. Every formation energy includes r²SCAN's step to a 4×4×1 mesh, which is −0.03 eV. The oxide's band edges are its bulk's in the same functional, lined up by the potential at its inner atoms. A glass's lie in the tails of its bands. The cell is neutral, so any charge on the defect comes from the electrodes, whose Fermi level sets it. Every value is for this cell's 8.6 × 10¹³ defects per cm², with no correction to a lone defect. Inside the oxide that density favours smaller charges, lowers a positive defect's levels and raises a negative one's. No value has vibrations or temperature.", "known_errors": "Against 10 measured barriers for electrons, in stacks with stoichiometric interfaces, HSE06 was 1.34 eV off on average (42% of their size), mostly too low. That failed our check, as it did no better between like cases than predicting no change. Against 8 measured barriers for electrons, in stacks with oxidised interfaces, HSE06 was 0.80 eV off on average (25% of their size), mostly too low. That failed our check, as it did no better between like cases than predicting no change. A defect's shift of the barrier had the measured sign in 9 of 9 cases in HSE06, as a median over sites, though 7 of those medians were under 0.1 eV. No formation energy or size of a shift was checked. Where this model's barriers differ from a real gate's, a defect inside the oxide can take another charge there, and its energy differs by about its charge times that. In r²SCAN, doubling the cell's area (at one k-point) lowered the formation energies of charged defects inside the oxide by 0.07 to 0.21 eV in HfO₂ (four cases, averaging 3.5% of their mean size) and by 0.4 to 0.5 eV in SiO₂ (three, 23%). It moved two in amorphous Al₂O₃ by −0.1 and +0.7 eV, the second of which had rebuilt the small cell's glass, and two at an interface by up to 0.06 eV. A harder search, from other random starts, agreed within 0.02 eV in 22 of 23 sampled cases, and lowered one O vacancy in a glass by 1.4 eV (23%). Both used only PET-MAD. Further starts from another learned potential lowered 5 of 50 cases by over 0.1 eV, by a median of 0.4 eV (19%) and up to 4.8, and the method says whether this case had those. No search annealed, so a lower form can still be missed, above all in a glass.", "conventions": "A formation energy exchanges atoms with hcp Ti and Si. A solid element has its r²SCAN structure and no spin, and a hybrid's energy for a metal is a doubtful zero. Edges and peaks count from the Fermi level, and the near atoms' places from the defect, with z rising through the oxide from interface 1 to 2. The barrier runs from the Fermi level to the oxide's conduction edge. The bands' shift fades towards a far electrode because the two are shorted. The barrier's shift follows that of the bands back to the nearer interface, and a positive one raises the electrode's effective work function. A peak is one in the density of Kohn–Sham states on the oxide's atoms near the defect, between −5 and +2.8 eV, and isn't a charge transition level. An orbital of both spins that lay wholly on those atoms would count as two states.", "the_site_in_the_clean_stack_in_r²SCAN": [{"atom": "Si259", "bonds_angstrom": ["O 1.61", "O 1.64", "O 1.68", "N 1.71"], "bader_charge": 3.28}], "formation_energy_eV": {"HSE06": -1.52, "LAK": -1.68, "r²SCAN": -1.57, "PBEsol": -1.45}, "electron_barrier_of_the_clean_interface_eV": {"HSE06": 2.65, "LAK": 2.2, "r²SCAN": 2.47, "PBEsol": 2.19}, "shift_of_that_barrier_eV": {"HSE06": 0.24, "LAK": 0.25, "r²SCAN": 0.24, "PBEsol": 0.22}, "agreement_of_the_functionals": {"formation_energy": "the same sign in all, with a spread of 0.23 eV, or 15% of its mean size", "shift_of_the_barrier": "the same sign in all, with a spread of 0.03 eV, or 13% of its mean size"}, "relaxed_structure": {"r²SCAN": {"bonds_angstrom": {"Ti267": {"O241": 1.85, "O142": 1.88, "O236": 2.0, "O208": 2.02, "N112": 2.05}}, "largest_move_of_a_host_atom_angstrom": {"within 5 Å": 0.58, "beyond": 0.11}, "near_atoms_angstrom": {"Ti267": [0.0, 0.0, 0.0], "O241": [1.79, 0.44, -0.17], "O142": [-0.01, 0.25, 1.86], "O236": [0.25, -1.99, 0.01], "O208": [-0.66, 1.9, 0.2], "N112": [-0.29, 0.13, -2.03], "Si239": [-0.14, 1.86, 1.79], "Ti116": [1.8, 0.55, -2.21], "Ti123": [0.11, -2.0, -2.13], "Ti117": [-0.72, 2.29, -2.02], "Si164": [1.25, -2.75, 1.03], "O202": [2.07, -1.68, 1.86], "Ti124": [-2.4, -0.27, -2.23], "Si185": [3.23, 0.77, 0.58], "N111": [2.24, -1.51, -2.15], "O138": [1.25, 2.7, 1.9], "N106": [1.38, 2.62, -2.2]}}}, "other_minima_without_the_electronic_search": {"r²SCAN": [{"eV_higher": 0.67, "bonded_to": "four O and one N"}]}, "electrons": {"HSE06": {"oxide_edges_nearest_the_defect_in_the_clean_stack_eV": {"valence": -4.82, "conduction": 2.66}, "those_edges_as_the_layer_of_defects_shifts_them_eV": {"valence": -4.66, "conduction": 2.81}, "peaks_that_it_adds_in_that_gap": [{"eV": -0.8, "state": "filled", "states_on_the_near_atoms": 0.4, "mostly_on": ["Ti267"]}, {"eV": 1.51, "state": "empty", "states_on_the_near_atoms": 3.4, "mostly_on": ["Ti267"]}], "bader_electrons_gained_by_the_electrode": -0.51, "bader_charges": {"Ti267": 2.17, "O241": -1.46, "O142": -1.43, "O236": -1.54, "O208": -1.51, "N112": -1.94}, "their_changes_from_the_clean_stack": {"O241": 0.22, "O142": 0.23, "O236": 0.13, "O208": -0.03, "N112": 0.19}, "spin_on_the_near_atoms_muB": 0.0, "shift_of_the_oxide's_bands_eV_by_distance_from_that_interface": {"5 Å": 0.16, "9 Å": 0.15, "12 Å": 0.1, "14 Å": 0.07, "17 Å": 0.03}}, "LAK": {"oxide_edges_nearest_the_defect_in_the_clean_stack_eV": {"valence": -4.02, "conduction": 2.2}, "those_edges_as_the_layer_of_defects_shifts_them_eV": {"valence": -3.85, "conduction": 2.37}, "peaks_that_it_adds_in_that_gap": [{"eV": 1.03, "state": "empty", "states_on_the_near_atoms": 3.6, "mostly_on": ["Ti267"]}], "bader_electrons_gained_by_the_electrode": -0.53, "bader_charges": {"Ti267": 2.15, "O241": -1.47, "O142": -1.45, "O236": -1.55, "O208": -1.52, "N112": -1.96}, "their_changes_from_the_clean_stack": {"O241": 0.23, "O142": 0.24, "O236": 0.14, "O208": -0.02, "N112": 0.19}, "spin_on_the_near_atoms_muB": 0.0, "shift_of_the_oxide's_bands_eV_by_distance_from_that_interface": {"5 Å": 0.16, "9 Å": 0.15, "12 Å": 0.1, "14 Å": 0.07, "17 Å": 0.03}}, "r²SCAN": {"oxide_edges_nearest_the_defect_in_the_clean_stack_eV": {"valence": -3.89, "conduction": 2.47}, "those_edges_as_the_layer_of_defects_shifts_them_eV": {"valence": -3.73, "conduction": 2.63}, "peaks_that_it_adds_in_that_gap": [{"eV": 1.02, "state": "empty", "states_on_the_near_atoms": 3.4, "mostly_on": ["Ti267"]}], "bader_electrons_gained_by_the_electrode": -0.53, "bader_charges": {"Ti267": 2.1, "O241": -1.44, "O142": -1.42, "O236": -1.53, "O208": -1.5, "N112": -1.89}, "their_changes_from_the_clean_stack": {"O241": 0.24, "O142": 0.24, "O236": 0.14, "O208": -0.02, "N112": 0.22}, "spin_on_the_near_atoms_muB": 0.0, "shift_of_the_oxide's_bands_eV_by_distance_from_that_interface": {"5 Å": 0.16, "9 Å": 0.15, "12 Å": 0.1, "14 Å": 0.07, "17 Å": 0.03}}, "PBEsol": {"oxide_edges_nearest_the_defect_in_the_clean_stack_eV": {"valence": -3.44, "conduction": 2.19}, "those_edges_as_the_layer_of_defects_shifts_them_eV": {"valence": -3.3, "conduction": 2.33}, "peaks_that_it_adds_in_that_gap": [{"eV": 1.01, "state": "empty", "states_on_the_near_atoms": 3.4, "mostly_on": ["Ti267"]}], "bader_electrons_gained_by_the_electrode": -0.51, "bader_charges": {"Ti267": 2.0, "O241": -1.39, "O142": -1.37, "O236": -1.48, "O208": -1.44, "N112": -1.78}, "their_changes_from_the_clean_stack": {"O241": 0.25, "O142": 0.25, "O236": 0.15, "O208": -0.02, "N112": 0.22}, "spin_on_the_near_atoms_muB": 0.0, "shift_of_the_oxide's_bands_eV_by_distance_from_that_interface": {"5 Å": 0.15, "9 Å": 0.14, "12 Å": 0.09, "14 Å": 0.06, "17 Å": 0.02}}}, "run_times": ["search of the defect's forms with the learned potential PET-MAD (266 atoms): 167 s on 16 vCPUs (AMD EPYC).", "relaxation with r²SCAN, 4 runs (266 atoms): 79 to 381 s each on 16 vCPUs (AMD EPYC, AMD EPYC 9755, Intel Xeon, Intel Xeon 6975P-C).", "single point with r²SCAN, 4 runs (266 atoms): 369 to 700 s each on 16 vCPUs (AMD EPYC, Intel Xeon 6975P-C).", "relaxations with a learned potential, and not DFT (266 atoms): 9 s on one shared H100.", "single point with HSE06 (266 atoms): 231 s on one H200.", "single point with HSE06 (266 atoms): 230 s on one H100.", "single point with LAK, 2 runs (266 atoms): 733 to 1,013 s each on 16 vCPUs (AMD EPYC).", "single point with PBEsol, 2 runs (266 atoms): 420 to 1,345 s each on 16 vCPUs (AMD EPYC, AMD EPYC 9755)."]}